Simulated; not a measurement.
{"formula": "Pd5SnTe", "space_group": "P4/mmm", "property": "electric field gradients and quadrupole couplings", "method": {"name": "r²SCAN", "program": "our DFT code", "known_error": "In our tests on 74 crystals, 83 quadrupole couplings of various elements lay typically 10% from the measured ones, and within 25% four times in five, though small ones can be far off."}, "notes": ["The gradients are for atoms at rest. Vzz is the tensor's principal value of largest size. A coupling is the size of eQVzz/h, for the isotope's tabulated quadrupole moment Q (Stone, IAEA, INDC(NDS)-0833, 2021). A site's number counts its element's sites in the structure's order.", "Spin–orbit coupling is left out, which can move the gradients at and beside Sn and Te. In our tests it moved some heavy elements' by next to nothing, and Bi's in Bi₂Se₃ by over half."], "caution": "Some of these results are doubtful; see the notes after them.", "values": {"sites": {"Pd1": {"Vzz_1e21_V_per_m2": -1.15, "asymmetry": 0.0, "Vzz_axis": "along c", "isotope": "105Pd", "quadrupole_coupling_size_MHz": 18.4, "highest_NQR_line_MHz": 5.52}, "Pd2": {"Vzz_1e21_V_per_m2": 3.35, "asymmetry": 0.54, "Vzz_axis": "along c", "isotope": "105Pd", "quadrupole_coupling_size_MHz": 53.4, "highest_NQR_line_MHz": 15.2}, "Sn": {"Vzz_1e21_V_per_m2": -3.2, "asymmetry": 0.0}, "Te": {"Vzz_1e21_V_per_m2": 10.1, "asymmetry": 0.0}}}, "structure": {"cell": {"a": 4.157, "c": 7.162}, "sites": [["Pd", "1a", 0, 0, 0], ["Pd", "4i", 0, 0.5, 0.2625], ["Sn", "1c", 0.5, 0.5, 0], ["Te", "1b", 0, 0, 0.5]], "relaxed_in": "r²SCAN", "starting_structure": "a calculated one from the Alexandria database"}, "ground_state": {"method": "r²SCAN", "program": "our DFT code", "energy_above_hull_meV_per_atom": 38, "magnetic_order": "none"}, "notes_on_the_results": {"notes": ["At Pd1, a coarser mesh of k-points changes the gradient by 9%.", "By Löwdin's projections, Pd1's d orbitals hold 9.38 electrons, and dxy + dx²−y² − (dxz + dyz)/2 − dz² is −0.02, with z along the axis of Vzz; Pd2's d orbitals hold 9.40 electrons, and dxy + dx²−y² − (dxz + dyz)/2 − dz² is +0.03, with z along the axis of Vzz. These counts move charge from anions to cations, so they compare only between sites with like neighbours, and to about 0.03 electron. A positive imbalance makes Vzz more positive, but uneven p orbitals, which aren't counted, often outweigh it.", "The gradient at Pd1 and Pd2 is what is left of large parts that cancel. In our repeats of gradients over 0.3 × 10²¹ V/m² that passed our other checks, our DFT code's and VASP's sizes differed by over a quarter at 3 of 36 sites of Pd and 12 of 55 of Pt.", "At Sn and Te, a coarser mesh of k-points may change the gradient by up to a quarter, or by 0.04 × 10²¹ V/m² where it is small."]}, "run_times": {"this_property": ["Our DFT code, r²SCAN single point with electric field gradients (7 atoms, 3,150 k-points): 11 s on 16 vCPUs (AMD EPYC).", "Our DFT code, r²SCAN single point with electric field gradients (7 atoms, 1,452 k-points): 20 s on 4 vCPUs (AMD EPYC).", "Our DFT code, r²SCAN single point (7 atoms, 720 k-points): 23 s on 4 vCPUs (AMD EPYC).", "Together these used 5.8 vCPU-minutes."]}}